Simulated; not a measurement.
{"formula": "Al2GeO5", "space_group": "Cmcm", "property": "orbital make-up of the electronic states", "method": {"name": "r²SCAN, with Löwdin's projections of the states", "program": "our DFT code", "known_error": "In our tests on 61 crystals, our DFT code and VASP agreed within 0.05 eV on a centre and 1 point on a share nine times in ten, but another choice of orbitals often changes a share by 10 to 60% of itself, and typically moves a centre by 0.1 eV, or by 0.3 for an early metal's d and 0.7 for a metal's p."}, "notes": ["Our DFT code projects the states on free atoms' orbitals, made orthogonal by Löwdin's method, and our own script averages over energy, so counts and shares are approximate.", "A shell's centre is the mean energy of the middle 80% of its filled states, over all its element's atoms, and its marks are the means around their 10% and 90% points. Its count includes its share of the bonds, so a formally empty shell has one too.", "What a shell has below the lowest energy that is counted, as in the 2s bands of N, O and F, is left out, so its count can be short.", "Energies are from the valence-band top, and states are counted down to −12 eV, or −17 for Ge 4s. A shell may have gaps between its marks, so its centre is a mean and needn't be a level. Weight in a distant band can pull a mark far out, and the centre too.", "The shares of the highest filled and the lowest empty state are means over any states that are degenerate with them. Those within 0.3 eV can differ, since a flatter band nearby can outweigh that state.", "The remaining notes are on the crystal's structure and ground state.", "The gap in r²SCAN is typically 20 to 30% too narrow, by our tests."], "caution": "Some of these results are doubtful; see the notes after them.", "structure": {"cell": {"a": 3.58, "b": 9.339, "c": 9.429}, "sites": [["Al", "8f", 0, 0.1371, 0.0617], ["Ge", "4c", 0, 0.8165, 0.25], ["O", "4c", 0, 0.2464, 0.25], ["O", "8f", 0, 0.0497, 0.6145], ["O", "8f", 0, 0.3121, 0.5782]], "relaxed_in": "r²SCAN", "starting_structure": "a calculated one from the Alexandria database"}, "values": {"filled_shells": {"Al 3p": {"electrons_per_atom": 0.7, "centre_eV": -3.54, "lower_mark_eV": -5.6, "upper_mark_eV": -1.4}, "Ge 4s": {"electrons_per_atom": 0.6, "centre_eV": -7.54, "lower_mark_eV": -8.6, "upper_mark_eV": -4.0}, "Ge 4p": {"electrons_per_atom": 1.0, "centre_eV": -4.41, "lower_mark_eV": -6.1, "upper_mark_eV": -1.8}, "O 2p": {"electrons_per_atom": 5.1, "centre_eV": -2.5, "lower_mark_eV": -5.9, "upper_mark_eV": -0.4}}, "shares_within_0.3_eV_of_the_valence_band_top_percent": {"O 2p": 98, "Al 3p": 1, "the rest": 2}, "shares_within_0.3_eV_of_the_conduction_band_bottom_percent": {"Ge 4s": 38, "O 2p": 18, "Al 3p": 2, "Ge 4p": 2, "the rest": 40}, "shares_of_the_highest_filled_state_percent": {"O 2p": 98, "Al 3p": 1, "the rest": 1}, "shares_of_the_lowest_empty_state_percent": {"Ge 4s": 38, "O 2p": 14, "Ge 4p": 1, "Al 3p": 1, "the rest": 46}}, "ground_state": {"method": "r²SCAN", "program": "our DFT code", "energy_above_hull_meV_per_atom": 58, "magnetic_order": "none"}, "notes_on_the_results": {"notes": ["The rest of the states lies in shells that aren't named, such as most elements' outer s, or in no orbital, as between the atoms. At the conduction-band bottom it is so large that the named shells are a poor description.", "The remaining notes are on the crystal's structure and ground state.", "The crystal lies 58 meV per atom above another structure of this formula, one built by analogy with a form of Al₂SiO₅, in space group P-1."]}, "run_times": {"this_property": ["Our DFT code, r²SCAN single point with density of states (16 atoms, 192 k-points, 1,734-point k-mesh for the density of states): 19 s on 16 vCPUs (AMD EPYC)."]}}